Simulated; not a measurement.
{"formula": "CaMn2F6", "space_group": "P4_2/mnm", "property": "Bader charges", "method": {"name": "r²SCAN+U (U = 1.7 eV on Mn), with Bader's analysis of the density", "program": "our DFT code", "known_error": "In our tests on over 100 crystals, our DFT code's and VASP's mean charges of an element differed by 0.01 e in the median, and by about 0.3 e at most, in perchlorates, where our DFT code's match a calculation with all the electrons."}, "notes": ["A Bader charge is not an oxidation state: in a salt it's usually smaller, and in an alloy it also counts how the atoms share the space.", "Our own script averages the atoms' charges, and gives any maximum of the density on a bond between two like atoms of a non-metal or metalloid to those atoms.", "The remaining notes are on the crystal's structure and ground state.", "In our tests on five chlorides and bromides, the gap in r²SCAN with a U was up to 1.5 eV too narrow. We have tested no fluoride, whose gap may be several eV too narrow.", "r²SCAN+U can choose the wrong magnetic order, or give one to a crystal that really has none."], "structure": {"cell": {"a": 4.986, "c": 10.163}, "sites": [["Ca", "2a", 0, 0, 0], ["Mn", "4e", 0, 0, 0.3328], ["F", "4f", 0.3154, 0.3154, 0], ["F", "8j", 0.3001, 0.3001, 0.3259]], "relaxed_in": "r²SCAN+U (U = 1.7 eV on Mn)", "starting_structure": "a calculated one from the Alexandria database"}, "values": {"mean_charges_e": {"Ca": 1.69, "Mn": 1.66, "F": -0.83}, "mean_basin_volumes_Å3": {"Ca": 11.7, "Mn": 10.3, "F": 15.7}}, "ground_state": {"method": "r²SCAN+U", "program": "our DFT code", "energy_above_hull_meV_per_atom": 32, "magnetic_order": "antiferromagnetic"}, "run_times": {"this_property": ["Our DFT code, r²SCAN+U single point with Bader charges (18 atoms, 144 k-points, spin-polarised): 99 s on 4 vCPUs (AMD EPYC)."]}}